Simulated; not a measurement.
{"formula": "Ca2HgO2Br2", "space_group": "C2/m", "property": "spin–orbit splittings at the band edges", "method": {"name": "r²SCAN with spin–orbit coupling", "program": "dft", "known_error": "In our tests on 11 semiconductors with no atom heavier than tellurium, r²SCAN's split-off energies were typically 5% under the measured ones (in Carrier and Wei, arXiv:cond-mat/0403409), while its gaps are usually too narrow, and its spin splittings have had only one test against measurement (Sakano et al., arXiv:1205.3005)."}, "notes": ["The bands, and so the gap, were made self-consistent with spin–orbit coupling, with no atom moved.", "The crystal has an inversion, which with time reversal keeps every level twofold, so no band's spins are split.", "Coordinates of k are in the reciprocal axes of the conventional cell.", "The remaining notes are on the crystal's structure and ground state.", "The gap in r²SCAN is typically 20 to 30% too narrow, by our tests."], "structure": {"cell": {"a": 11.999, "b": 3.774, "c": 8.167, "beta": 126.68}, "sites": [["Ca", "4i", 0.1814, 0, 0.7756], ["Hg", "2a", 0, 0, 0], ["O", "4i", 0.1913, 0, 0.0687], ["Br", "4i", 0.4213, 0, 0.6176]], "relaxed_in": "r²SCAN", "starting_structure": "a calculated one from the Alexandria database"}, "values": {"r²SCAN_gap_without_the_coupling_eV": 3.49, "r²SCAN_gap_with_the_coupling_eV": 3.44, "valence_top_at": "near k = (1, 0.1, −0.5)", "conduction_bottom_at": "Γ", "valence_spin_splitting_meV": 0, "valence_spin_splitting_coefficient_α_eV_Å": 0, "conduction_spin_splitting_meV": 0, "conduction_spin_splitting_coefficient_α_eV_Å": 0}, "ground_state": {"method": "r²SCAN", "program": "dft", "energy_above_hull_meV_per_atom": 0, "magnetic_order": "none"}, "notes_on_the_results": {"notes": ["Without the coupling, neither edge is a threefold level that lies clear of the other bands, so no split-off energy is given."]}, "run_times": {"this_property": ["r²SCAN+SOC single point with band energies (7 atoms, 72 k-points, with a search for the band edges over many further k-points): 6 s on 16 vCPUs (AMD EPYC)."]}}